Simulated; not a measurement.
{"formula": "Ni5Pd5Pt2", "space_group": "C2/m", "property": "magnetic ground state among collinear orders", "method": {"name": "r²SCAN", "program": "dft", "known_error": "On metals of V to Ni other than oxides and halides in our tests, it told rightly whether a magnet has a net moment or is an antiferromagnet in 82 of 96, made strong magnets' net moments 14% too large on average, and gave moments to 13 of 22 that have no magnetic order. Its competing phases and elements may have used any of our builds. Put on one zero, their energies agreed within 0.13 meV per atom in nine of ten, but about one magnetic run in fifty ended in another state."}, "notes": ["The moments are spins alone, and a site's is that within a sphere whose radius is about 0.4 of its atom's shortest bond.", "A label such as Ni1 counts that element's sites, in the structure's order.", "The values with spin–orbit coupling rest on a further run, with no atom moved and the spins started along c. All the others leave it out.", "Moments that are too large can reverse the polarisation's sign, as they do in iron.", "In our tests r²SCAN made most magnetic metals' net moments too large, a few by over half. A weak moment can be several times too large, and even a large one may not be real."], "caution": "Some of these results are doubtful; see the notes after them.", "values": {"magnetic_order": "ferromagnetic", "kind_of_order_is_decided_in_this_method": true, "net_moment_μB_per_formula_unit": 6.88, "magnetisation_T": 0.5, "site_moments_μB": {"Ni1": 0.98, "Ni2": 1.02, "Ni3": 1.01, "Pd1": 0.34, "Pd2": 0.29, "Pd3": 0.3, "Pt": 0.42}, "spin_polarisation_at_fermi_level_percent": -73, "with_spin_orbit": {"sizes_of_spin_moments_μB": {"Ni": 0.99, "Pd": 0.3, "Pt": 0.41}, "net_spin_moment_μB_per_formula_unit": 6.81}, "without_it_on_the_same_k_points": {"sizes_of_spin_moments_μB": {"Ni": 1.01, "Pd": 0.31, "Pt": 0.42}, "net_spin_moment_μB_per_formula_unit": 6.96}, "list_of_orders": [{"order": "parallel spins", "energy_meV_per_magnetic_atom": 0}, {"order": "spins opposed in none of the Ni3–Ni3 pairs at 2.58 Å, none of the Ni3–Pt pairs at 2.60 Å, all of the Ni1–Pt pairs at 2.68 Å and none of the Ni2–Ni3 pairs at 2.77 Å (0.3 μB on Pt)", "energy_meV_per_magnetic_atom": 47}, {"order": "spins opposed in all of the Ni3–Ni3 pairs at 2.58 Å, none of the Ni3–Pt pairs at 2.60 Å, none of the Ni1–Pt pairs at 2.68 Å and none of the Ni2–Ni3 pairs at 2.77 Å (0.2 μB on Pt)", "energy_meV_per_magnetic_atom": 52}]}, "structure": {"cell": {"a": 11.546, "b": 3.646, "c": 8.562, "beta": 117.02}, "sites": [["Ni", "2a", 0, 0, 0], ["Ni", "4i", 0.0776, 0, 0.7469], ["Ni", "4i", 0.1712, 0, 0.5005], ["Pd", "2d", 0, 0.5, 0.5], ["Pd", "4i", 0.2565, 0, 0.2572], ["Pd", "4i", 0.3397, 0, 0.005], ["Pt", "4i", 0.4154, 0, 0.7422]], "relaxed_in": "r²SCAN", "starting_structure": "a calculated one from the Alexandria database"}, "ground_state": {"method": "r²SCAN", "program": "dft", "energy_above_hull_meV_per_atom": 43}, "notes_on_the_results": {"notes": ["By their coarse meshes of k-points, the list's energies can be several meV off.", "The polarisation is averaged over about 0.1 eV, and is negative since it favours the minority spin.", "This is the lowest state found from 39 collinear starts. The list's distances and energies, per Ni, are from rougher runs with fewer k-points, on the structure relaxed from parallel spins. The list leaves out further states, from +60 up."]}}